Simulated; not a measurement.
{"formula": "La2SbTe", "space_group": "Pmmn", "property": "electric field gradients and quadrupole couplings", "method": {"name": "r²SCAN+rVV10", "program": "dft", "known_error": "In our tests on 74 crystals, 83 quadrupole couplings of various elements lay typically 10% from the measured ones, and within 25% four times in five, though small ones can be far off."}, "notes": ["The gradients are for atoms at rest. Vzz is the tensor's principal value of largest size. A coupling is the size of eQVzz/h, for the isotope's tabulated quadrupole moment Q (Stone, IAEA, INDC(NDS)-0833, 2021). A site's number counts its element's sites in the structure's order.", "Spin–orbit coupling is left out, which can move the gradients at and beside Sb and Te. In our tests it moved some heavy elements' by next to nothing, and Bi's in Bi₂Se₃ by over half."], "caution": "Some of these results are doubtful; see the notes after them.", "values": {"sites": {"La1": {"Vzz_1e21_V_per_m2": -3.31, "asymmetry": 0.12, "isotope": "139La", "quadrupole_coupling_size_MHz": 16.5, "highest_NQR_line_MHz": 3.53}, "La2": {"Vzz_1e21_V_per_m2": 3.03, "asymmetry": 0.11, "isotope": "139La", "quadrupole_coupling_size_MHz": 15.1, "highest_NQR_line_MHz": 3.23}, "Sb": {"Vzz_1e21_V_per_m2": 2.24, "asymmetry": 0.69, "Vzz_axis": "along b (towards a neighbouring La)", "isotope": "121Sb", "quadrupole_coupling_size_MHz": 29.4, "highest_NQR_line_MHz": 8.19}, "Te": {"Vzz_1e21_V_per_m2": 1.35, "asymmetry": 0.66}}}, "structure": {"origin_choice": 2, "cell": {"a": 4.595, "b": 6.493, "c": 9.192}, "sites": [["La", "2a", 0.25, 0.25, 0.1184], ["La", "2a", 0.25, 0.25, 0.6318], ["Sb", "2b", 0.25, 0.75, 0.1269], ["Te", "2b", 0.25, 0.75, 0.624]], "relaxed_in": "r²SCAN+rVV10", "starting_structure": "a calculated one from the Alexandria database"}, "ground_state": {"method": "r²SCAN+rVV10", "program": "dft", "energy_above_hull_meV_per_atom": 0, "magnetic_order": "none"}, "notes_on_the_results": {"notes": ["At Sb, a coarser mesh of k-points changes the gradient by 11%.", "By Löwdin's projections, Sb's p orbital along the axis of Vzz holds 1.29 electrons, and the two across it 1.30 each on average. These counts move charge from anions to cations, so they compare only between sites with like neighbours, and to about 0.03 electron. In our tests an imbalance of under 0.2 electron followed the gradient poorly.", "At La1, La2 and Te, a coarser mesh of k-points may change the gradient by up to a quarter, or by 0.04 × 10²¹ V/m² where it is small."]}, "run_times": {"this_property": ["r²SCAN+rVV10 single point with electric field gradients, 2 runs (8 atoms): 18 s (1,404 k-points) and 25 s (700 k-points) on 16 vCPUs.", "r²SCAN+rVV10 single point (8 atoms, 320 k-points): 13 s on 16 vCPUs (AMD EPYC).", "Together these used 15 vCPU-minutes."]}}